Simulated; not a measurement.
{"formula": "SrMnN3", "space_group": "Cmcm", "property": "Bader charges", "method": {"name": "r²SCAN, with Bader's analysis of the density", "program": "our DFT code", "known_error": "In our tests on over 100 crystals, our DFT code's and VASP's mean charges of an element differed by 0.01 e in the median, and by about 0.3 e at most, in perchlorates, where our DFT code's match a calculation with all the electrons."}, "notes": ["Sites are numbered by element in the order of the structure's list, and are given only where an element's atoms differ by 0.05 e or more.", "A Bader charge is not an oxidation state: in a salt it's usually smaller, and in an alloy it also counts how the atoms share the space.", "Our own script averages the atoms' charges, and gives any maximum of the density on a bond between two like atoms of a non-metal or metalloid to those atoms.", "Electrons between the atoms, as in an electride, count as an atom's unless the density has a maximum there.", "The remaining notes are on the crystal's structure and ground state.", "r²SCAN can give a metal moments that are too large, or that the real one lacks, and can choose the wrong order."], "caution": "The crystal's structure or ground state is in some doubt; see the notes after the results.", "values": {"mean_charges_e": {"Sr": 1.57, "Mn": 1.34, "N": -0.97}, "charges_of_unlike_sites_e": {"N1": -1.43, "N2": -0.74}, "mean_basin_volumes_Å3": {"Sr": 17.5, "Mn": 9.6, "N": 13.7}}, "structure": {"cell": {"a": 4.094, "b": 11.976, "c": 5.558}, "sites": [["Sr", "4c", 0, 0.3741, 0.25], ["Mn", "4c", 0, 0.0901, 0.25], ["N", "4a", 0, 0, 0], ["N", "8g", 0.1536, 0.6857, 0.25]], "relaxed_in": "r²SCAN", "starting_structure": "a calculated one from the Alexandria database"}, "ground_state": {"method": "r²SCAN", "program": "our DFT code", "energy_above_hull_meV_per_atom": 65, "magnetic_order": "antiferromagnetic"}, "notes_on_the_results": {"notes": ["The remaining notes are on the crystal's structure and ground state.", "Without a U, r²SCAN may turn an insulating nitride with moments into a metal: in our tests HSE06 opened a gap of over 0.3 eV in 12 of 40 such metals."]}, "run_times": {"this_property": ["Our DFT code, r²SCAN single point with Bader charges (10 atoms, 648 k-points, spin-polarised): 45 s on 16 vCPUs (AMD EPYC)."]}}